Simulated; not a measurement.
{"formula": "GaN", "space_group": "P6_3mc", "property": "point defect", "of": {"defect": "Co on Ga's site"}, "method": {"name": "r²SCAN supercell at one k-point, searched from several starting structures in PBEsol, corrected for its size, and set against HSE06's band edges, with the energies of the states that are stable or nearly so from a larger supercell of 140 atoms", "program": "VASP 6.6.1, with our DFT code for the band edges and the permittivity, and pydefect 0.10.1 for the correction", "known_error": "Twenty-nine levels of Ti to Cu, nearly all in tetrahedral semiconductors, were 0.2 eV from measured ones on average, but both in gaps of over 3.5 eV were 0.8 too high; formation energies were 0.5 eV off for Schottky and Frenkel pairs, nearly all in halides, and a like calculation of neutral oxygen vacancies was 0.8 eV off; those tests had no larger supercell. This method failed a later check on 3d metals on a host atom's site, though it would have passed without the cases in Ge. It missed 8 of 35 measured levels, and we allowed at most a fifth. With each missed one put at a band edge, it was off by 19% of the gap on average, and a guess of mid-gap by 23%. That leaves out 10 more, which it hadn't been run for. Of the 19 in hosts other than Ge it missed 1, and was off by 10%, against that guess's 24%."}, "notes": ["Charges from +2 to −2 were calculated, in a supercell of 72 atoms whose images lie 9.5 Å apart. There, at one mean-value k-point, away from Γ, VASP relaxed 27 defect structures with PBEsol, and then, with r²SCAN, the best at each charge that the defect held. A relaxation stops, often at its first step in the second functional, once it is predicted to gain under 4 meV more in the first or 8 meV in the second, and that gain is counted. One that runs out of steps may have up to 50 meV left. The size correction (after Kumagai and Oba) uses a static permittivity of 9.6 to 10.6 by axis.", "N₂ is taken as no richer than at 1000 K and 1 bar, and all else is at 0 K.", "The remaining notes are on the crystal's structure and ground state.", "The gap in r²SCAN is typically 20 to 30% too narrow, by our tests."], "caution": "Some of these results are doubtful; see the notes after them.", "structure": {"cell": {"a": 3.183, "c": 5.183}, "sites": [["Ga", "2b", "1/3", "2/3", 0], ["N", "2b", "1/3", "2/3", 0.3768]], "relaxed_in": "r²SCAN", "starting_structure": "a calculated one from the Materials Project"}, "values": {"host_band_gap_eV": 3.2, "stable_charges": [2, 1, 0, -1], "transition_levels": [{"charges": "+2/+1", "above_valence_band_eV": 0.38, "below_conduction_band_eV": 2.81}, {"charges": "+1/0", "above_valence_band_eV": 0.69, "below_conduction_band_eV": 2.51}, {"charges": "0/-1", "above_valence_band_eV": 1.8, "below_conduction_band_eV": 1.4}], "formation_energy_with_fermi_level_at_valence_band_top_eV": {"+2": 1.44, "+1": 1.82, "0": 2.51, "-1": 4.31}, "formation_energy_with_fermi_level_in_mid_gap_eV": 2.51, "growth_for_these_energies": {"favours_the_defect": "most", "chemical_potentials_from_elements_at_0_K_eV": {"Co": -0.1, "Ga": -0.28}, "in_equilibrium_with": ["N₂ gas at 1000 K and 1 bar", "solid CoGa from the Materials Project"]}, "unpaired_electrons": {"+2": 0, "+1": null, "0": 4, "-1": 3}, "capture_of_a_carrier": {"charge_before": -1, "captures": "hole", "zero_phonon_line_eV": 1.8, "relaxation_energy_eV": 0.36, "mean_phonon_energy_meV": 74, "huang_rhys_factor": 5.0, "classical_barrier_to_nonradiative_capture_eV": 1.41, "emission_peak_if_radiative_eV": 1.44, "emission_width_at_300_K_eV": 0.41}}, "ground_state": {"method": "r²SCAN", "program": "our DFT code", "energy_above_hull_meV_per_atom": 0, "magnetic_order": "none"}, "notes_on_the_results": {"notes": ["Aligned by the mean electrostatic potential, HSE06's valence-band top lies 0.56 eV below r²SCAN's, and its conduction-band bottom 0.30 eV above r²SCAN's, whose gap is 2.34 eV with the supercell's settings. Unless it is said below, a deep level stays put while those edges move, so its depth changes by that edge's shift.", "With r²SCAN, VASP also relaxed the states that are stable or nearly so in a larger supercell, of 140 atoms whose images lie 12.2 Å apart, and corrected them likewise. That changed their energies by 0.00 eV at +2, +0.05 eV at +1, +0.04 eV at 0 and 0.00 eV at −1. The results include those changes, while the structures, the relaxation that follows a capture and any other state's energy are the first cell's. Counting from the valence-band top, the first cell alone gave (+2/+1) at 0.33 eV; (+1/0) at 0.69 eV; (0/−1) at 1.85 eV.", "At a charge of 0, with four unpaired electrons and 77% of the atoms' spin on one Co, it has 4 N at 1.95 Å, where Ga had 4 N at 1.95 Å. At a charge of −1, with three unpaired electrons and 89% of the atoms' spin on one Co, it has 4 N at 2.00 Å, where Ga had 4 N at 1.95 Å. At a charge of +1, with five unpaired electrons and 66% of the atoms' spin on one Co, it has 4 N at 1.91 Å, where Ga had 4 N at 1.95 Å. At a charge of +2, it has 4 N at 1.82 Å, where Ga had 4 N at 1.95 Å.", "At a charge of −1 the defect can capture a hole from the valence-band top, which frees 1.80 eV. The atoms then move, by 0.8 amu^½ Å in mass-weighted distance, and give 0.36 eV to phonons, so the emission peaks at 1.44 eV. Of that relaxation, 0.17 eV is the correction for the cell's size, mostly for the ions' polarisation beyond it. The motion and its forces are only those within the cell. By the forces that set off that motion, the phonons' mean energy is 74 meV, and so the Huang–Rhys factor is 5.0. That makes the band 0.39 eV wide at half its height in the cold, and 0.41 eV at 300 K. The two states' parabolas cross 1.4 eV up, which is the classical barrier to capture without light. Any error in HSE06's gap passes into these energies. Stiff modes rule the phonons' mean energy, so the Huang–Rhys factor is a lower bound. This isn't the light of a transition within Co's own d or f shells, which wasn't calculated. In our tests in GaN, this method's emission peaks were 0.15 to 0.9 eV too low.", "Where Co has a partly filled d or f shell, its levels are less sure, since r²SCAN misplaces such a shell. The spin isn't settled, since in the first supercell, with one unpaired electron the charge of +1 lies only about 0.04 eV higher than with five.", "With the Fermi level at the valence-band top, the formation energy is 10.69 eV at a charge of −2. By these runs that charge is never stable, and in a larger cell the defect may not keep it.", "The level (+2/+1) lies inside r²SCAN's own valence band, and would leave the gap if it moved with that edge to HSE06's. An electron that might trap itself beside it wasn't sought. Only the nearest neighbours are listed, so longer bonds may be left out. HSE06 often makes so wide a gap too narrow, by a few tenths of an eV or, in the widest, by over 2 eV, so levels may lie further from one edge or both than is given, and one just inside the true gap may be missed. The edges' error also passes into the formation energies of charged states, and of those with a shallow or localised carrier.", "The functionals r²SCAN and HSE06 agree that this defect can turn positive (a donor level) or negative (an acceptor level), but not on its charges: in r²SCAN it is stable at a charge of +2, +1, 0 and −1; in HSE06 at +1, 0 and −1. A level counts here however deep it is, and needn't dope the crystal. Of the levels that can be compared, (+1/0) differs most: r²SCAN and HSE06 put it 22% and 3% of the way up their gaps, and differ by 19% of the gap. These results aren't independent: the hybrid starts from r²SCAN's structures and spins and tries no other charge, and r²SCAN takes HSE06's band edges. The defect wasn't calculated in DD-RSH-CAM.", "Across a series of dopants on Ga's site in this crystal, r²SCAN, HSE06 and DD-RSH-CAM mostly agree on the trend of the levels that all three give as values. Among 13 dopants, 24 pairs of those levels have the same charges and lie at least 5% of the gap apart in some functional, and all three put 23 of these pairs in the same order. That leaves out any level that one of them doesn't settle, on which they may agree less. On whether a dopant can turn positive, negative, both or neither anywhere in the gap, they agree for 11 of the 13 whose stable charges all three give."]}, "run_times": {"this_property": ["Our DFT code, r²SCAN single point (4 atoms, 245 k-points): 5 s on 4 vCPUs (AMD EPYC).", "Our DFT code, HSE06 single point (4 atoms, 245 k-points): 9 s on 16 vCPUs (AMD EPYC).", "Our DFT code, r²SCAN single point with band energies (4 atoms, 486 k-points, bands at 4 k-points): 3 s on 4 vCPUs (AMD EPYC).", "Our DFT code, r²SCAN DFPT Γ-point phonons, permittivity and Born charges with their ground state (4 atoms, 486 k-points, further k-points of its own for the field's response): 17 s on 4 vCPUs (AMD EPYC).", "pydefect, finite-size charge corrections, 35 runs: 2 to 4 s each on 4 vCPUs, summing to 77 s.", "Its runs, timed or not, include those on the perfect crystal, and any on an element, but not those behind its hull of competing phases."]}}